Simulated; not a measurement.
{"formula": "InCr3Se3", "space_group": "P6_3/m", "property": "relaxed structure and formation energy", "method": {"name": "r²SCAN", "program": "dft", "known_error": "On compounds other than oxides and halides in our tests, it missed measured formation enthalpies by 0.06 eV per atom and volumes by 1.6% on average. Its competing phases and elements may have used any of our builds. Put on one zero, their energies agreed within 0.13 meV per atom in nine of ten, but about one magnetic run in fifty ended in another state."}, "notes": ["A learned potential took the relaxation's first steps, and DFT finished it. No distortion of lower symmetry was looked for, except any that an order of spins or orbitals brings, so the crystal may be unstable against one.", "The hull is built from a list of measured and predicted phases of these elements, in the same method. Most of those were relaxed by a learned potential and then loosely by DFT, which in a few left the potential's cell as it was.", "In our tests the cohesive energies of 22 transition metals missed by 0.4 eV per atom on average, and a compound carries its elements' errors in proportion.", "Our list of phases has no other structure of this formula, so none was compared.", "A non-collinear magnetic order, of which none was calculated, may be lower.", "Its gap is called direct or indirect in the zone of the magnetic cell, which is twice as large as the crystal's primitive cell and folds its bands.", "r²SCAN can choose the wrong magnetic order, or give one to a crystal that really has none.", "r²SCAN puts the magnetic metals Cr, Fe and Co too low in energy beside many of their compounds, so this crystal's energy above the hull may be too high."], "caution": "Some of these results are doubtful; see the notes after them.", "values": {"formation_energy_eV_per_atom": -0.529, "energy_above_hull_meV_per_atom": 90, "cohesive_energy_eV_per_atom": 3.45, "band_gap_eV": 0.71, "gap_is_direct": true, "least_direct_gap_eV": 0.71, "density_g_per_cm3": 5.41, "volume_Å3_per_atom": 22.25, "magnetic_order": "antiferromagnetic", "kind_of_order_is_decided_in_this_method": true, "net_moment_μB_per_formula_unit": 0.0, "dimensions_of_bonding": 3, "is_polar": false, "nearest_neighbours_Å": {"Cr–Se": 2.54, "In–Se": 3.42}, "neighbours": {"In": "9 Se (6 at 3.42 and 3 at 3.50 Å) and 3 Cr at 3.51 Å", "Cr": "4 Se (2 at 2.54 and 2 at 2.56 Å), 6 Cr (4 at 2.88 and 2 at 3.04 Å) and 1 In at 3.51 Å", "Se": "4 Cr (2 at 2.54 and 2 at 2.56 Å) and 3 In (2 at 3.42 and 1 at 3.50 Å)"}, "lowest_mixture_of_other_formulas": [{"formula": "Cr3Se4", "space_group": "C2/m", "share_of_atoms": 0.75, "formation_energy_eV_per_atom": -0.826, "structure_is_from": "the Materials Project"}, {"formula": "In", "share_of_atoms": 0.143}, {"formula": "Cr", "share_of_atoms": 0.107}], "energy_above_that_mixture_meV_per_atom": 90}, "structure": {"cell": {"a": 8.878, "c": 4.563}, "sites": [["In", "2c", "1/3", "2/3", 0.25], ["Cr", "6h", 0.0441, 0.2159, 0.25], ["Se", "6h", 0.3584, 0.2855, 0.25]], "relaxed_in": "r²SCAN", "before_relaxation": {"source": "a guess, made by putting other elements into another crystal's structure, and relaxing or resizing it with learned potentials", "space_group": "P6_3/m", "cell": {"a": 8.964, "c": 4.086}, "sites": [["In", "2c", "1/3", "2/3", 0.25], ["Cr", "6h", 0.0196, 0.163, 0.25], ["Se", "6h", 0.3391, 0.297, 0.25]]}}, "notes_on_the_results": {"notes": ["The crystal's relaxation moved far from the starting structure.", "Through its 9 Se, In shares faces with 2 In and 3 Cr, edges with 6 In and 6 Cr, and corners with 15 Cr. Through its 4 Se, Cr shares a face with 1 In, edges with 2 In and 4 Cr, and corners with 5 In and 4 Cr (Cr–Se–Cr 73 to 126°).", "The formation energy is relative to tetragonal In, antiferromagnetic bcc Cr and trigonal Se.", "In its magnetic order, a distortion strains the crystal by up to 0.2%, which is averaged out in the structure that is given.", "Without a U, the gap in r²SCAN of a compound with moments on an open d shell can be several times too narrow."]}, "run_times": {"relaxation_and_ground_state": ["The learned potential PET-OMat, first guess at the structure, which DFT may not use (14 atoms): 8 s on 4 vCPUs (AMD EPYC).", "r²SCAN single point, 4 runs (14 atoms): from 17 s (250 k-points, light settings) to 28 s (45 k-points, spin-polarised) on 4 vCPUs (Intel Xeon), summing to 97 s.", "r²SCAN single point, 38 runs: from 6 s (14 atoms, 360 k-points, light settings) to 3.2 min (28 atoms, 162 k-points, spin-polarised, light settings) on 16 vCPUs, summing to 21 min.", "r²SCAN relaxation, 23 runs: from 11 s (14 atoms, 432 k-points, 2 steps) to 4.2 min (28 atoms, 72 k-points, spin-polarised, 19 steps) on 16 vCPUs, summing to 27 min.", "r²SCAN single point (14 atoms, 250 k-points, spin-polarised, light settings): 80 s on 16 vCPUs (AMD EPYC).", "r²SCAN single point with band energies, 2 runs (28 atoms, 72 k-points, spin-polarised): 47 s (bands at 25 k-points) and 84 s (bands at 91 k-points) on 16 vCPUs.", "Together these used 14 vCPU-hours."]}}